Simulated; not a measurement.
{"molecule": "PCl4", "what": "The cross section and rate for the ionisation of phosphorus tetrachloride by electrons, with its polarisability, in the gas", "formula": "Cl4P", "about": "Each species is calculated as one molecule in vacuum, in its lowest form found. Molecules are chosen to fill series, and some have never been made.", "series": ["The ions of MCl4, in the gas", "The ions of PClₙ, in the gas"], "method": {"structure": "The lowest form found of the neutral, a doublet, from starts that the learned potential OrbMol-v2 proposed. It was relaxed in ωB97X-D3(BJ), in PySCF.", "cross_section": "The binary-encounter-Bethe (BEB) model of Kim and Rudd (Phys. Rev. A 50, 3954), a formula with no fitted constant, on the binding and kinetic energies of Hartree–Fock orbitals from PySCF 2.15.1. Those are in def2-TZVP. The level with the largest share (93%) of the orbital that ωB97X-D3(BJ)'s ion lacks is moved to ωB97M-V's vertical ionisation energy, as is any that lies above that, and the others keep Hartree–Fock's energies, which are often too deep. The rates depend strongly on those levels, so they're rougher than the peak. It's the total over all the ions that a collision gives, but leaves out excitation followed by autoionisation. Orbitals of like energies are listed together. Atoms beyond Ne have that basis uncontracted, and SBKJC core potentials, after Huo and Kim (Chem. Phys. Lett. 319, 576). Ionisation from those cores is left out.", "on_G₀W₀'s_levels": "The same sum, on ωB97X-D3(BJ)'s orbitals in that basis, with their binding energies from PySCF's G₀W₀ (density-fitted, by analytic continuation), and with no level moved. Each estimates a band of the photoelectron spectrum, without spin–orbit coupling, though beyond about 20 eV a real band often breaks up into satellites. Levels that DFT puts deeper than 40 eV only keep DFT's energies, and are marked so. A level's make-up is Löwdin's, in the free atoms' orbitals. Each spin has levels of its own, which only roughly stand for the ion's multiplets.", "dipole_and_polarisability": "ωB97M-V without its VV10 term, in PySCF, with all electrons in x2c-TZVPPall and diffuse functions. The polarisability is the electronic part alone, from the dipole in small static fields."}, "checks_against_measurements": ["On 13 measured peak cross sections of main-group molecules (etchants, CO2 and halides of Si, Ga, Ge and Sn), BEB on Hartree–Fock's levels is off by a mean of 1.54 Å² (20.6%), and it misses the limits that were set beforehand (20% in values, 50% in their differences, and 85% of those with the right sign). Its mean signed error is -9.8%, and its largest is 3.71 Å². Its differences between related molecules are 38% off, and 10 of the 11 that are clearly not zero have the right sign. On those 13, BEB on G₀W₀'s levels is off by 22.7%, and misses the limits too. On 7 more (alcohols, oxides of nitrogen and C2H2), which are too few to judge, the two are off by 12.5% and 20.6%, or 16.1% and 19.5% with a rough value for SiMe4.", "The rates, and the cross sections away from the peak, aren't checked.", "On 240 measured photoelectron bands up to 20 eV, of 50 small closed-shell molecules with no metal (matched in order), G₀W₀ is off by a mean of 0.24 eV (1.6%) and at most 1.0 eV, which passes the limit of 3% that was set beforehand. On 58 measured first bands of closed shells, many with heavy atoms, G₀W₀ is off by a mean of 0.15 eV (1.3%) and at most 0.5 eV, which passes the limit of 3% that was set beforehand. Radicals' aren't checked.", "On 16 measured polarisabilities (of hydrides, halides, three metallocenes and OsO4), ωB97M-V is off by a mean of 0.31 Å³ (3.6%), which passes the limit of 6% that was set beforehand, as do its trends. It had no case like this one, so this counts as unchecked."], "vertical_ionisation_energy_eV": {"ωB97M-V": 8.76, "PBE0-D3(BJ)": 8.88, "r²SCAN-D4": 8.86, "B2GP-PLYP-D3(BJ)": 8.78, "CCSD(T)": 8.72}, "Hartree–Fock_orbitals_[binding_eV,kinetic_eV,electrons]": [[9.8, 27.3, 1, "moved to the ionisation energy"], [12.6, 25.2, 5], [13.0, 24.2, 2], [13.4, 24.0, 3], [13.7, 24.2, 2], [14.6, 22.5, 4], [16.0, 19.9, 1], [16.8, 19.7, 1], [17.3, 21.0, 4], [21.7, 17.8, 1], [22.8, 17.1, 1], [29.5, 14.5, 2], [30.4, 14.9, 2], [31.1, 15.1, 2], [33.1, 11.2, 2]], "BEB_cross_section_Å²": {"10 eV": 0.125, "12 eV": 0.325, "15 eV": 1.58, "20 eV": 5.08, "30 eV": 10.0, "50 eV": 14.0, "70 eV": 14.8, "100 eV": 14.2, "200 eV": 11.0, "500 eV": 6.32, "1000 eV": 3.79}, "its_peak": {"eV": 72, "Å²": 14.8}, "BEB_rate_coefficient_for_Maxwellian_electrons_m³_per_s": {"kT = 2 eV": {"value": 2.8e-16, "with_the_methods'_highest_and_lowest_ionisation_energies": [2.7e-16, 2.8e-16]}, "kT = 3 eV": {"value": 2.4e-15, "with_the_methods'_highest_and_lowest_ionisation_energies": [2.4e-15, 2.5e-15]}, "kT = 5 eV": {"value": 1.8e-14, "with_the_methods'_highest_and_lowest_ionisation_energies": [1.7e-14, 1.8e-14]}, "kT = 10 eV": {"value": 9.8e-14, "with_the_methods'_highest_and_lowest_ionisation_energies": [9.8e-14, 9.8e-14]}}, "on_G₀W₀'s_levels": {"G₀W₀_levels_[binding_eV,kinetic_eV,electrons,make-up]": [[9.0, 27.7, 1, "59% Cl 3p, 20% P 3s"], [11.8, 25.5, 5, "100% Cl 3p"], [12.1, 24.4, 2, "99% Cl 3p"], [12.4, 23.9, 1, "97% Cl 3p"], [12.7, 24.3, 3, "97% Cl 3p"], [13.2, 23.4, 2, "96% Cl 3p"], [13.6, 22.4, 3, "98% Cl 3p"], [15.1, 19.8, 1, "68% Cl 3p, 24% P 3p"], [15.7, 19.9, 2, "64% Cl 3p, 26% P 3p"], [16.0, 21.3, 3, "68% Cl 3p, 22% P 3p"], [19.8, 17.8, 1, "37% Cl 3p, 34% Cl 3s"], [20.3, 17.5, 1, "34% Cl 3s, 33% Cl 3p"], [25.4, 14.8, 4, "87% Cl 3s"], [26.4, 15.2, 2, "85% Cl 3s"], [28.1, 11.0, 2, "62% Cl 3s, 28% P 3s"]], "BEB_cross_section_Å²": {"10 eV": 0.0984, "12 eV": 0.345, "15 eV": 2.35, "20 eV": 6.45, "30 eV": 12.0, "50 eV": 16.2, "70 eV": 16.8, "100 eV": 16.0, "200 eV": 12.3, "500 eV": 6.96, "1000 eV": 4.15}, "its_peak": {"eV": 68, "Å²": 16.8}, "BEB_rate_coefficient_for_Maxwellian_electrons_m³_per_s": {"kT = 2 eV": 3.6e-16, "kT = 3 eV": 3.2e-15, "kT = 5 eV": 2.2e-14, "kT = 10 eV": 1.2e-13}, "agreement": "Its first level, at 8.96 eV, is 2% above ωB97M-V's vertical ionisation energy. Its peak is 14% above that on Hartree–Fock's levels, and its rate at kT = 3 eV is 31% above theirs."}, "in_ωB97M-V": {"dipole_moment_D": 0.59, "mean_polarisability_Å³": 13.3}, "atoms_in_ωB97X-D3(BJ)_Å": "P 0.000 0.000 0.000; Cl -0.442 1.840 -0.663; Cl -1.043 -0.168 1.704; Cl 1.925 0.402 0.831; Cl -1.282 -1.127 -1.282", "run_times": ["ωB97X-D3(BJ) relaxations of a neutral species, with its vibrations, and its single points in four functionals and with spin–orbit coupling, and its ions at that structure, its Hartree–Fock orbitals and its dipole in small fields, in PySCF (5 atoms): 421 s on 4 vCPUs (AMD EPYC).", "ωB97X-D3(BJ) single points of a neutral and its cation, with the neutral's Hartree–Fock orbitals and G0W0 levels, in PySCF (5 atoms): 95 s on 4 vCPUs (AMD EPYC)."]}